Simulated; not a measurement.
{"formula": "Sr5Ag2", "space_group": "C2/c", "property": "orbital make-up of the electronic states", "method": {"name": "r²SCAN, with Löwdin's projections of the states", "program": "our DFT code", "known_error": "In our tests on 61 crystals, our DFT code and VASP agreed within 0.05 eV on a centre and 1 point on a share nine times in ten, but another choice of orbitals often changes a share by 10 to 60% of itself, and typically moves a centre by 0.1 eV, or by 0.3 for an early metal's d and 0.7 for a metal's p."}, "notes": ["Our DFT code projects the states on free atoms' orbitals, made orthogonal by Löwdin's method, and our own script averages over energy, so counts and shares are approximate."], "caution": "Some of these results are doubtful; see the notes after them.", "values": {"filled_shells": null, "shares_at_the_fermi_level_percent": null}, "structure": {"cell": {"a": 18.607, "b": 7.501, "c": 8.383, "beta": 97.6}, "sites": [["Sr", "4e", 0, 0.0754, 0.25], ["Sr", "8f", 0.0931, 0.4005, 0.9191], ["Sr", "8f", 0.216, 0.0812, 0.3138], ["Ag", "8f", 0.11, 0.2025, 0.5807]], "relaxed_in": "r²SCAN", "starting_structure": "a calculated one from the Alexandria database"}, "ground_state": {"method": "r²SCAN", "program": "our DFT code", "energy_above_hull_meV_per_atom": 0, "magnetic_order": "ferromagnetic"}, "notes_on_the_results": {"notes": ["A run for this analysis departs from the ground state's: a moment differs by 0.23 μB. So one of the two isn't converged, or they are in different states. For that reason its figures, which follow, don't count as the crystal's values. Filled states per atom, of the shells that this analysis covers, with their centre, and in brackets their mean energies around the 10% and the 90% mark: Ag 4d, 9.9 electrons at −5.01 eV (−5.09 to −4.94). Energies are from the Fermi level, and states are counted down to −12 eV. A shell may have gaps between its marks, and a little weight in a distant band can pull either one far out.", "A run for this analysis departs from the ground state's: a moment differs by 0.23 μB. So one of the two isn't converged, or they are in different states. For that reason its figures, which follow, don't count as the crystal's values. States at the Fermi level, per eV and per atom of each element: Sr 4d 0.819 and Ag 4d 0.025. So the states there are 69% Sr 4d, 1% Ag 4d and 31% in other orbitals. The d shell of Sr is wide enough to take in part of its neighbours' states, so its share can be too high. All the states, of both spins, per eV and atom: 0.852 at the Fermi level. Below it they average 0.767 over 0.3 eV and 0.564 over 1.5 eV, and above it 1.052 and 1.195. Within 1.5 eV of the Fermi level, and averaged over about 0.1 eV, that density is highest (1.42) at +0.55 eV. It is lowest (0.42) at −0.80 eV.", "The remaining notes are on the crystal's structure and ground state.", "DFT often gives a metal weak moments that the real one lacks, so this one's may not be real."]}, "run_times": {"this_property": ["Our DFT code, r²SCAN single point with density of states, 4 runs (14 atoms, 800-point k-mesh for the density of states, spin-polarised): from 7.4 min (5×5×5 k-mesh) to 19 min (448 k-points) on 16 vCPUs (AMD EPYC), summing to 50 min.", "Of these, the runs added for the analysis of the shells (methods run: r²SCAN) used 7.0 vCPU-hours.", "Of these, the runs added for the analysis of the Fermi level (methods run: r²SCAN) used 6.4 vCPU-hours.", "A calculation may also rest on runs that weren't added for it."]}}